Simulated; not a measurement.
{"formula": "Sc2(SeO3)3", "space_group": "P6_3/m", "property": "point defect", "of": {"defect": "Al on Sc's site"}, "method": {"name": "r²SCAN supercell at one k-point, searched from several starting structures in PBEsol, corrected for its size, and set against HSE06's band edges", "program": "VASP 6.6.1, with our DFT code for the band edges and the permittivity, and pydefect 0.10.1 for the correction"}, "notes": ["Charges from +2 to −2 were calculated, in a supercell of 84 atoms whose images lie 11.2 Å apart. There, at one mean-value k-point, away from Γ, VASP relaxed 17 defect structures with PBEsol, and then, with r²SCAN, the best at each charge that the defect held. A relaxation stops, often at its first step in the second functional, once it is predicted to gain under 4 meV more in the first or 8 meV in the second, and that gain is counted. One that runs out of steps may have up to 50 meV left. The size correction (after Kumagai and Oba) uses a static permittivity of 7.5 to 9.1 by axis.", "O₂ is taken as no richer than at 1000 K and 1 bar, and all else is at 0 K.", "An electron that might trap itself beside it wasn't sought. Only the nearest neighbours are listed, so longer bonds may be left out. HSE06 often makes so wide a gap too narrow, by a few tenths of an eV or, in the widest, by over 2 eV, so levels may lie further from one edge or both than is given, and one just inside the true gap may be missed. The edges' error also passes into the formation energies of charged states, and of those with a shallow or localised carrier.", "The remaining notes are on the crystal's structure and ground state.", "The gap in r²SCAN is typically 20 to 30% too narrow, by our tests."], "caution": "Some of these results are doubtful; see the notes after them.", "structure": {"cell": {"a": 8.187, "c": 7.671}, "sites": [["Sc", "4f", "1/3", "2/3", 0.0449], ["Se", "6h", 0.3018, 0.0319, 0.25], ["O", "6h", 0.1275, 0.509, 0.25], ["O", "12i", 0.1678, 0.7489, 0.5783]], "relaxed_in": "r²SCAN", "starting_structure": "a measured one from the Crystallography Open Database"}, "values": {"host_band_gap_eV": 5.71, "stable_charges": [0], "transition_levels": [], "formation_energy_with_fermi_level_at_valence_band_top_eV": {"0": 0.18}, "formation_energy_with_fermi_level_in_mid_gap_eV": 0.18, "growth_for_these_energies": {"favours_the_defect": "most", "chemical_potentials_from_elements_at_0_K_eV": {"Al": -6.48, "Sc": -8.21}, "in_equilibrium_with": ["solid Al₂(SeO₃)₃ (structure by analogy)"]}}, "ground_state": {"method": "r²SCAN", "program": "our DFT code", "energy_above_hull_meV_per_atom": 0, "magnetic_order": "none"}, "notes_on_the_results": {"notes": ["Aligned by the mean electrostatic potential, HSE06's valence-band top lies 0.63 eV below r²SCAN's, and its conduction-band bottom 0.58 eV above r²SCAN's, whose gap is 4.50 eV with the supercell's settings. Unless it is said below, a deep level stays put while those edges move, so its depth changes by that edge's shift.", "At a charge of 0, it has 6 O at 1.85 to 2.00 Å, where Sc had 6 O at 2.02 to 2.19 Å. At a charge of +1 the defect has the localised hole. 28% of its orbital is on one Se, with 60% in all on three O nearby. The Se's 3 bonds to O, of 1.68 to 1.74 Å, shorten by 0.05 Å. At one O, the angle between its two bonds closes from 146° to 137°.", "The following capture's numbers are only for information, and aren't settled, since the energy of one of its two charges isn't. At a charge of +1 the defect can capture an electron from the conduction-band bottom, which frees 4.81 eV. The atoms then move, by 3.3 amu^½ Å in mass-weighted distance, and give 1.22 eV to phonons, so the emission peaks at 3.60 eV. Of that relaxation, 0.29 eV is the correction for the cell's size, mostly for the ions' polarisation beyond it. The motion and its forces are only those within the cell. By the forces that set off that motion, the phonons' mean energy is 73 meV, and so the Huang–Rhys factor is 17. That makes the band 0.70 eV wide at half its height in the cold, and 0.75 eV at 300 K. The two states' parabolas cross 2.7 eV up, which is the classical barrier to capture without light. Any error in HSE06's gap passes into these energies.", "A hole traps itself beside it by 0.90 eV, and in the perfect crystal by 0.82 eV, so the defect hardly binds it, and the energy and levels at a charge of +1 aren't counted.", "These numbers aren't settled, and are only for information. With the Fermi level at the valence-band top, the formation energy came out at 0.13 eV at a charge of +2 and −0.72 eV at +1. A localised carrier's energy is from an orbital of the distorted cell without it, and moves with its band edge from r²SCAN to HSE06. Counted from the valence-band top, the runs put the level (+1/0) at 0.90 eV."], "on_the_method": {"known_error": "This sort of defect wasn't checked systematically, but donors' levels deeper than 0.1 eV were 0.4 eV from measured ones on average, and anion vacancies' 0.6 eV; formation energies were 0.5 eV off for Schottky and Frenkel pairs, nearly all in halides, and a like calculation of neutral oxygen vacancies was 0.8 eV off."}}, "run_times": {"this_property": ["Our DFT code, r²SCAN single point (28 atoms, 3×3×3 k-mesh): 9 s on 4 vCPUs (Intel Xeon 6975P-C).", "Our DFT code, HSE06 single point with band energies (28 atoms, 3×3×3 k-mesh, bands at 1 k-point): 2.0 min on 16 vCPUs (Intel Xeon).", "Our DFT code, r²SCAN single point with band energies (28 atoms, 4×4×4 k-mesh, bands at 4 k-points): 30 s on 4 vCPUs (Intel Xeon).", "Our DFT code, r²SCAN DFPT Γ-point phonons, permittivity and Born charges with their ground state (28 atoms, 3×3×3 k-mesh, further k-points of its own for the field's response): 78 s on 16 vCPUs (AMD EPYC).", "pydefect, finite-size charge corrections, 20 runs: 1 to 5 s each on 4 vCPUs (AMD EPYC), summing to 47 s.", "Its runs, timed or not, include those on the perfect crystal, and any on an element, but not those behind its hull of competing phases."]}}